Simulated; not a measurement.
{"formula": "VPd2Pt8", "space_group": "C2/m", "property": "orbital make-up of the electronic states", "method": {"name": "r²SCAN, with Löwdin's projections of the states", "program": "our DFT code", "known_error": "In our tests on 61 crystals, our DFT code and VASP agreed within 0.05 eV on a centre and 1 point on a share nine times in ten, but another choice of orbitals often changes a share by 10 to 60% of itself, and typically moves a centre by 0.1 eV, or by 0.3 for an early metal's d and 0.7 for a metal's p."}, "notes": ["Our DFT code projects the states on free atoms' orbitals, made orthogonal by Löwdin's method, and our own script averages over energy, so counts and shares are approximate.", "A shell's centre is the mean energy of the middle 80% of its filled states, over all its element's atoms, and its marks are the means around their 10% and 90% points. Its count includes its share of the bonds, so a formally empty shell has one too.", "Energies are from the Fermi level, and states are counted down to −12 eV, or −17 for V 3d. A shell may have gaps between its marks, so its centre is a mean and needn't be a level. Weight in a distant band can pull a mark far out, and the centre too.", "Densities of states are of both spins, and are converged to about 5%, except beside narrow peaks and in dips. Those at the Fermi level are averaged over about 0.1 eV, so beside a steep edge they take in its tail.", "The rest of the states lies in shells that aren't named, such as most elements' outer s, or in no orbital, as between the atoms. Most metals' empty p shells aren't projected on, so their neighbours' counts and shares take in part of that weight.", "These states are calculated without spin–orbit coupling, which would split Pt 5d."], "caution": "The crystal's structure or ground state is in some doubt; see the notes after the results.", "structure": {"cell": {"a": 14.123, "b": 3.893, "c": 6.215, "beta": 105.34}, "sites": [["V", "2a", 0, 0, 0], ["Pd", "4i", 0.276, 0, 0.3681], ["Pt", "4i", 0.0887, 0, 0.4371], ["Pt", "4i", 0.1791, 0, 0.9111], ["Pt", "4i", 0.3685, 0, 0.8286], ["Pt", "4i", 0.4554, 0, 0.269]], "relaxed_in": "r²SCAN", "starting_structure": "a calculated one from the Alexandria database"}, "values": {"filled_shells": {"V 3d": {"electrons_per_atom": 3.7, "centre_eV": -2.73, "lower_mark_eV": -6.0, "upper_mark_eV": -0.5}, "Pd 4d": {"electrons_per_atom": 9.3, "centre_eV": -2.8, "lower_mark_eV": -5.4, "upper_mark_eV": -0.7}, "Pt 5d": {"electrons_per_atom": 8.9, "centre_eV": -3.59, "lower_mark_eV": -6.1, "upper_mark_eV": -0.9}}, "states_at_the_fermi_level_per_eV_per_atom": 1.17, "mean_states_per_eV_per_atom_in_ranges_from_the_fermi_level": {"−1.5 to 0 eV": 1.17, "−0.3 to 0 eV": 1.13, "0 to 0.3 eV": 1.06, "0 to 1.5 eV": 0.8}, "shares_at_the_fermi_level_percent": {"Pt 5d": 69, "Pd 4d": 16, "V 3d": 10, "the rest": 6}, "states_at_the_fermi_level_per_eV_per_atom_of_its_element": {"V 3d": 1.23, "Pd 4d": 1.0, "Pt 5d": 1.11}}, "ground_state": {"method": "r²SCAN", "program": "our DFT code", "energy_above_hull_meV_per_atom": 4, "magnetic_order": "ferrimagnetic", "kind_of_order_is_decided_in_this_method": false}, "notes_on_the_results": {"notes": ["Within 1.5 eV of the Fermi level the density of states, per eV and atom and averaged over about 0.1 eV, is highest (1.36) at −1.35 eV. Within 1.5 eV of the Fermi level it is lowest (0.34) at the upper end of that range.", "The remaining notes are on the crystal's structure and ground state.", "The magnetic order is undecided, since the lowest states are too close to rank with confidence. DFT often gives a metal weak moments that the real one lacks, so this one's may not be real."]}, "run_times": {"this_property": ["Our DFT code, r²SCAN single point with density of states (11 atoms, 600 k-points, 3,564-point k-mesh for the density of states, spin-polarised): 3.7 min on 16 vCPUs (AMD EPYC).", "Our DFT code, r²SCAN single point with density of states (11 atoms, 600 k-points, 3,564-point k-mesh for the density of states, spin-polarised): 13 min on 32 vCPUs (Intel Xeon).", "Together these used 8.1 vCPU-hours."]}}